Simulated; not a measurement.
{"formula": "Cr2B", "space_group": "Fddd", "property": "Bader charges", "method": {"name": "r²SCAN, with Bader's analysis of the density", "program": "our DFT code", "known_error": "In our tests on over 100 crystals, our DFT code's and VASP's mean charges of an element differed by 0.01 e in the median, and by about 0.3 e at most, in perchlorates, where our DFT code's match a calculation with all the electrons."}, "notes": ["A Bader charge is not an oxidation state: in a salt it's usually smaller, and in an alloy it also counts how the atoms share the space.", "Our own script averages the atoms' charges, and gives any maximum of the density on a bond between two like atoms of a non-metal or metalloid to those atoms.", "Electrons between the atoms, as in an electride, count as an atom's unless the density has a maximum there.", "The remaining notes are on the crystal's structure and ground state.", "r²SCAN puts the magnetic metals Cr, Fe and Co too low in energy beside many of their compounds, so one that has been made can seem unstable, most of all where that element is among its competing phases.", "r²SCAN can give a metal moments that are too large, or that the real one lacks, and can choose the wrong order."], "caution": "The crystal's structure or ground state is in some doubt; see the notes after the results.", "structure": {"origin_choice": 2, "cell": {"a": 4.228, "b": 7.338, "c": 14.582}, "sites": [["Cr", "16f", 0.125, 0.2908, 0.125], ["Cr", "16g", 0.125, 0.125, 0.5412], ["B", "16g", 0.125, 0.125, 0.2505]], "relaxed_in": "r²SCAN", "starting_structure": "a calculated one from the Materials Project"}, "values": {"mean_charges_e": {"Cr": 0.56, "B": -1.11}, "mean_basin_volumes_Å3": {"Cr": 9.7, "B": 8.9}}, "ground_state": {"method": "r²SCAN", "program": "our DFT code", "energy_above_hull_meV_per_atom": 58, "magnetic_order": "antiferromagnetic"}, "notes_on_the_results": {"notes": ["The remaining notes are on the crystal's structure and ground state.", "In its magnetic order, a distortion shifts atoms by up to 0.02 Å, which is averaged out in the structure that is given."]}, "run_times": {"this_property": ["Our DFT code, r²SCAN single point with Bader charges (12 atoms, 768 k-points, spin-polarised): 2.6 min on 16 vCPUs (AMD EPYC)."]}}